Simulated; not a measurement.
{"formula": "Mn2Al3Si3O11(OH)3", "space_group": "P2_1/m", "property": "relaxed structure and ground state", "method": {"name": "r²SCAN", "program": "VASP 6.6.1", "in_general": "The crystal is relaxed with density functional theory in VASP, a plane-wave PAW code, using r²SCAN, a meta-GGA functional, with spin. DFT starts from a learned potential's guess (PET-MAD or PET-OMat) where that lies near the starting structure, and from the starting structure too where the guess goes far. A few collinear magnetic orders are tried wherever a moment survives, and the relaxation keeps the starting symmetry unless such an order lowers it. All this is at 0 K, for perfectly ordered crystals, without zero-point energy, spin–orbit coupling, a Hubbard U or long-range dispersion forces. VASP gives the energies, forces and stresses, and our own optimiser moves the atoms and the cell, with the stress corrected for the finite cutoff.", "caveats": ["This is ideal sursassite. The mineral also holds some Ca, Mg and Fe."]}, "structure": {"cell": {"a": 8.642, "b": 5.744, "c": 9.68, "beta": 109.19}, "sites": [["Mn", "2e", 0.2471, 0.25, 0.3273], ["Mn", "2e", 0.3348, 0.25, 0.6883], ["Al", "2a", 0, 0, 0], ["Al", "2b", 0.5, 0, 0], ["Al", "2c", 0, 0, 0.5], ["H", "2e", 0.0544, 0.25, 0.7323], ["H", "2e", 0.208, 0.25, 0.9684], ["H", "2e", 0.4474, 0.25, 0.1763], ["Si", "2e", 0.6565, 0.25, 0.4883], ["Si", "2e", 0.7065, 0.25, 0.8056], ["Si", "2e", 0.8073, 0.25, 0.1942], ["O", "2e", 0.0597, 0.25, 0.6311], ["O", "2e", 0.088, 0.25, 0.9239], ["O", "2e", 0.4124, 0.25, 0.0671], ["O", "2e", 0.4935, 0.25, 0.3506], ["O", "2e", 0.5714, 0.25, 0.8929], ["O", "2e", 0.5903, 0.25, 0.6319], ["O", "2e", 0.9126, 0.25, 0.0821], ["O", "2e", 0.9497, 0.25, 0.3604], ["O", "4f", 0.1852, 0.516, 0.1683], ["O", "4f", 0.2281, 0.5133, 0.4999], ["O", "4f", 0.3087, 0.5218, 0.8324]], "relaxed_in": "r²SCAN", "starting_structure": "a measured one from the Crystallography Open Database", "before_relaxation": {"space_group": "P2_1/m", "cell": {"a": 8.709, "b": 5.794, "c": 9.779, "beta": 108.95}, "sites": [["Mn", "2e", 0.2283, 0.25, 0.3252], ["Mn", "2e", 0.33, 0.25, 0.6869], ["Al", "2a", 0, 0, 0], ["Al", "2b", 0.5, 0, 0], ["Al", "2c", 0, 0, 0.5], ["H", "2e", 0.06, 0.25, 0.731], ["H", "2e", 0.2068, 0.25, 0.966], ["H", "2e", 0.44, 0.25, 0.176], ["Si", "2e", 0.6545, 0.25, 0.4941], ["Si", "2e", 0.7065, 0.25, 0.8067], ["Si", "2e", 0.8072, 0.25, 0.1917], ["O", "2e", 0.0627, 0.25, 0.631], ["O", "2e", 0.0879, 0.25, 0.9272], ["O", "2e", 0.4152, 0.25, 0.0706], ["O", "2e", 0.4888, 0.25, 0.3565], ["O", "2e", 0.5714, 0.25, 0.8935], ["O", "2e", 0.5893, 0.25, 0.6366], ["O", "2e", 0.9141, 0.25, 0.0807], ["O", "2e", 0.9487, 0.25, 0.3515], ["O", "4f", 0.1858, 0.5177, 0.1668], ["O", "4f", 0.2399, 0.5132, 0.4995], ["O", "4f", 0.3093, 0.5246, 0.837]]}}, "values": {"volume_Å3_per_atom": 9.08, "density_g_per_cm3": 3.67, "formation_energy_eV_per_atom": -2.611, "cohesive_energy_eV_per_atom": 5.71, "band_gap_eV": 3.59, "least_direct_gap_eV": 3.59, "magnetic_order": "antiferromagnetic", "net_spin_moment_μB_per_formula_unit": 0.0, "largest_atomic_spin_moment_μB": 4.25}, "measured": ["The calculation began from the structure of COD 9013690 (Nagashima et al., American Mineralogist, 2009, doi:10.2138/am.2009.3223)."], "notes_on_the_results": {"notes": ["Relaxed Mn₂Al₃Si₃O₁₁(OH)₃: space group P2_1/m, 50 atoms in the primitive cell, 9.08 Å³ per atom, 3.67 g/cm³", "Neighbours: Mn1 has 6 O (5 at 2.07 to 2.30 and 1 at 2.69 Å) [MnO₆ octahedron, uneven bonds, angles 67 to 104°; 3 more O at 3.08 to 3.16 Å]. Mn2 has 7 O at 2.15 to 2.44 Å. Al1 and Al2 have 6 O at 1.84 to 1.98 Å [AlO₆ octahedron, angles 82 to 98°]. Al3 has 6 O (2 at 1.87, 2 at 1.92 and 2 at 1.97 Å) [AlO₆ octahedron, angles 81 to 99°]. H1 has 1 O at 1.00 Å, and faces 1 O at 1.78 Å (O–H···O 169°). H2 and H3 have 1 O at 0.98 to 1.00 Å, and face 1 O at 1.60 to 1.71 Å (O–H···O 173 to 177°). Si1, Si2 and Si3 have 4 O at 1.59 to 1.67 Å [SiO₄ tetrahedron, angles 103 to 114°]. O1 has 1 H at 1.00 Å, 2 Al at 1.87 Å (Al–O–Al 100°) and 1 Mn at 2.26 Å. O2 and O3 have 1 H at 0.98 to 1.00 Å and 2 Al at 1.84 to 1.88 Å (Al–O–Al 99 to 103°). O4 has 1 Si at 1.59 Å and 1 Mn at 2.07 Å (Si–O–Mn 134°). O5 has 1 Si at 1.65 Å, 2 Al at 1.98 Å and 1 Mn at 2.33 Å. O6 has 2 Si at 1.65 and 1.67 Å (126° apart) and 1 Mn at 2.44 Å. O7 has 1 Si at 1.63 Å and 2 Al at 1.91 Å. O8 has 1 Si at 1.67 Å, 2 Al at 1.92 Å and 1 Mn at 2.69 Å. O9 and O11 have 1 Si at 1.61 to 1.62 Å, 1 Al at 1.87 to 1.90 Å (Si–O–Al 118 to 121°) and 1 Mn at 2.11 to 2.15 Å. O10 has 1 Si at 1.67 Å, 1 Al at 1.97 Å (Si–O–Al 127°) and 2 Mn at 2.30 and 2.32 Å. The shortest Al–Al distance is 2.87 Å, Si–Si 2.96 Å, Al–Si 2.98 Å, Mn–Si 3.03 Å, Mn–Al 3.21 Å and Mn–Mn 3.32 Å.", "Formation energy: −2.611 eV per atom, from antiferromagnetic δ-Mn (space group Im-3m, lower in r²SCAN than its usual form), fcc Al (space group Fm-3m), H₂ molecules, Si (space group Fd-3m) and O₂ molecules.", "Magnetism: antiferromagnetic, with no net moment. Spins are opposed in all of the Mn1–Mn2 pairs at 3.32 Å and in none at 4.66 Å. The spins form alternating (001) layers, 3.3 to 5.8 Å apart. The moments within atomic spheres, whose radii are about 0.4 of each atom's shortest bond and so grow with it, are Mn1 ±4.14, Mn2 ±4.25, O4 ±0.04, O11 ±0.03 μB. A doubled cell would be over our limit of 80 atoms, so spins that are one cell apart were parallel in every start.", "This is the lowest state found from four collinear starts. On the structure relaxed from parallel spins, rougher runs with fewer k-points give the states these energies in meV per Mn, by the share of Mn1–Mn2 pairs that are opposed: this order (all at 3.32 Å and none at 4.66 Å), −4.4; all at 3.32 Å and all at 4.66 Å, −3.1; none at 3.32 Å and all at 4.66 Å, −2.2; parallel, 0. With the full k-points, and relaxed only where that promised a gain, this state lies 4.4 meV per Mn below parallel spins. Relaxing this order promised next to no gain, so its structure is the one to which the parallel start relaxed.", "Band gap (r²SCAN): 3.59 eV, direct, at Γ. The valence bands are as high at the zone-boundary point k = (0.5, 0, 0), to within 0.01 eV. Here k is in the reciprocal axes of the conventional cell."]}, "run_times": {"this_calculation": ["The learned potential PET-OMat, first guess at the structure, which DFT may not use (50 atoms): 17 s on 4 vCPUs (AMD EPYC).", "VASP, r²SCAN single point, 8 runs (50 atoms, spin-polarised): from 5.9 min (12 k-points, light settings) to 32 min (48 k-points) on 16 vCPUs (AMD EPYC), summing to 2.0 h.", "The learned potential PET-OMat, finite-difference Hessian to precondition DFT's relaxation (50 atoms): 20 s on 4 vCPUs (AMD EPYC).", "VASP, r²SCAN relaxation (50 atoms, 12 k-points, spin-polarised, 2 steps): 17 min on 16 vCPUs (AMD EPYC).", "VASP, r²SCAN single point with band energies (50 atoms, 48 k-points, bands at 81 k-points, spin-polarised): 45 min on 32 vCPUs (AMD EPYC).", "Together these used 61 vCPU-hours."]}}